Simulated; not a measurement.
{"formula": "BiCd(BF4)F6", "space_group": "P2_1/c", "property": "orbital make-up of the electronic states", "method": {"name": "r²SCAN, with Löwdin's projections of the states", "program": "our DFT code", "known_error": "In our tests on 61 crystals, our DFT code and VASP agreed within 0.05 eV on a centre and 1 point on a share nine times in ten, but another choice of orbitals often changes a share by 10 to 60% of itself, and typically moves a centre by 0.1 eV, or by 0.3 for an early metal's d and 0.7 for a metal's p."}, "notes": ["Our DFT code projects the states on free atoms' orbitals, made orthogonal by Löwdin's method, and our own script averages over energy, so counts and shares are approximate.", "A shell's centre is the mean energy of the middle 80% of its filled states, over all its element's atoms, and its marks are the means around their 10% and 90% points. Its count includes its share of the bonds, so a formally empty shell has one too.", "What a shell has below the lowest energy that is counted, as in the 2s bands of N, O and F, is left out, so its count can be short.", "In our tests against measurement (in arXiv:1505.05245 and arXiv:2007.11150), r²SCAN put the d states of Zn and Cd 1.6 to 3.2 eV too high.", "Energies are from the valence-band top, and states are counted down to −12 eV, or −17 for Bi 6s and Cd 4d. A shell may have gaps between its marks, so its centre is a mean and needn't be a level. Weight in a distant band can pull a mark far out, and the centre too.", "The shares of the highest filled and the lowest empty state are means over any states that are degenerate with them. Those within 0.3 eV can differ, since a flatter band nearby can outweigh that state.", "The rest of the states lies in shells that aren't named, such as most elements' outer s, or in no orbital, as between the atoms. Most metals' empty p shells aren't projected on, so their neighbours' counts and shares take in part of that weight.", "These states are calculated without spin–orbit coupling, which would split Bi 6p.", "The remaining notes are on the crystal's structure and ground state.", "The gap of a halide in r²SCAN is typically 25 to 35% too narrow, by our tests."], "structure": {"cell": {"a": 8.334, "b": 9.422, "c": 8.983, "beta": 92.9}, "sites": [["Bi", "4e", 0.1661, 0.0652, 0.2692], ["Cd", "4e", 0.3251, 0.0239, 0.7113], ["B", "4e", 0.4383, 0.7277, 0.4962], ["F", "4e", 0.0767, 0.5734, 0.2447], ["F", "4e", 0.1776, 0.0771, 0.0506], ["F", "4e", 0.1595, 0.6434, 0.7669], ["F", "4e", 0.1573, 0.0735, 0.4936], ["F", "4e", 0.179, 0.22, 0.7753], ["F", "4e", 0.3343, 0.6708, 0.0528], ["F", "4e", 0.3502, 0.6387, 0.398], ["F", "4e", 0.4092, 0.0574, 0.3029], ["F", "4e", 0.4409, 0.204, 0.5805], ["F", "4e", 0.4917, 0.1465, 0.8879]], "relaxed_in": "r²SCAN", "starting_structure": "a calculated one from the Materials Project"}, "values": {"filled_shells": {"Bi 6s": {"electrons_per_atom": 0.9, "centre_eV": -7.75, "lower_mark_eV": -7.8, "upper_mark_eV": -6.9}, "Bi 6p": {"electrons_per_atom": 0.8, "centre_eV": -3.01, "lower_mark_eV": -4.3, "upper_mark_eV": -1.5}, "Cd 4d": {"electrons_per_atom": 10.0, "centre_eV": -4.26, "lower_mark_eV": -5.3, "upper_mark_eV": -2.2}, "B 2p": {"electrons_per_atom": 0.8, "centre_eV": -4.19, "lower_mark_eV": -5.3, "upper_mark_eV": -2.4}, "F 2p": {"electrons_per_atom": 5.6, "centre_eV": -1.48, "lower_mark_eV": -4.6, "upper_mark_eV": -0.2}}, "shares_within_0.3_eV_of_the_valence_band_top_percent": {"F 2p": 99, "Cd 4d": 1}, "shares_within_0.3_eV_of_the_conduction_band_bottom_percent": {"F 2p": 47, "Bi 6s": 38, "Bi 6p": 1, "the rest": 15}, "shares_of_the_highest_filled_state_percent": {"F 2p": 99}, "shares_of_the_lowest_empty_state_percent": {"F 2p": 42, "Bi 6s": 36, "Bi 6p": 1, "the rest": 21}}, "ground_state": {"method": "r²SCAN", "program": "our DFT code", "energy_above_hull_meV_per_atom": 0, "magnetic_order": "none"}, "run_times": {"this_property": ["Our DFT code, r²SCAN single point with density of states (52 atoms, 3×3×3 k-mesh, 294-point k-mesh for the density of states): 2.5 min on 16 vCPUs (AMD EPYC)."]}}